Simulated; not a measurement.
{"material": "amorphous Si₅₃Al₄₇ oxynitride with 29% N", "family": "silicate glasses and oxynitrides", "design": {"base": "Si", "second": "Al", "second_percent": 47, "third": null, "third_percent": 0, "fourth": null, "fourth_percent": 0, "nitrogen": 29}, "nominal_atomic_percent": {"Al": 18.49, "N": 17.59, "O": 43.06, "Si": 20.85}, "method": "One cell of this glass, which learned potentials quenched from the melt and DFT then relaxed. One cell's values scatter about the glass's. Springs kept the hot anions from pairing. So fast a quench leaves more disorder than a real glass has, and the composition may really crystallise or unmix. VASP then calculated the cells in r²SCAN+rVV10 at one k-point, without spin. A cell counts as relaxed if no force is over 0.15 eV/Å. A learned potential proposes how the ions follow a strain or a field, and directions in which it slides are pinned. That can leave one cell's modulus a fifth too high. The moduli are Voigt's averages, an upper bound. Neighbours are counted within 1.32 times the cation's usual distance to its three nearest anions, and their means are over the cations. The mean bond length averages each kind of bond's median. The formation energy is from the elements' crystals and molecules, whose runs had their own cutoff and k-meshes, with no correction. The electrons' responses are plain r²SCAN's. The spectrum is of independent electrons on a finer mesh, with the empty bands raised by HSE06's shift. Tauc's line is fitted where α is 30,000 to 200,000 per cm, and no gap is given where it ends well below the cells' lowest transitions. The index is at 633 nm, from ε∞ in a finite field, with that spectrum's dispersion.", "check_against_measurements": {"summary": "Against measurements on dense films and bulk glasses of oxides and oxynitrides, this method's mean error, and its root-mean-square error in a change, were: density 1% low and 5% (45 cases); Young's modulus 18% low and 21% (29 cases); index 1% high and 3% (34 cases); dielectric constant κ 3% low and 37% (76 cases); Tauc gap 13% low and 23% (31 cases, and 1 with no value). Over amorphous materials of all sorts, they were 1% high and 2% for 50 bond lengths, and 1% high and 13% for 53 coordination numbers. No formation energy or thermal conductivity was compared.", "properties": {"density": {"bar": "met", "least_change_taken_as_resolved": "12%"}, "Young's modulus": {"bar": "missed, with an error in a change of 21% (23% among films), against a bar of 11% and 64% for predicting no change", "least_change_taken_as_resolved": "26%"}, "refractive index": {"bar": "missed, with an error in a change of 4.1% among films, against a bar of 3.5% and 19% for predicting no change", "least_change_taken_as_resolved": "7%"}, "dielectric constant κ": {"bar": "missed, with an error in a change of 37% (45% among films), against a bar of 15% and 90% for predicting no change", "least_change_taken_as_resolved": "45%"}, "Tauc gap": {"bar": "missed, with an error in a change of 23%, against a bar of 9% and 39% for predicting no change", "least_change_taken_as_resolved": "26%"}, "mean bond length": {"bar": "missed, with an error in a change of 2.7% among films, against a bar of 2% and 22% for predicting no change", "least_change_taken_as_resolved": "4%"}, "mean coordination number": {"bar": "missed, with an error in a change of 13% (15% among films), against a bar of 10% and 69% for predicting no change", "least_change_taken_as_resolved": "17%"}}}, "atoms_in_the_cell": {"Al": 18, "N": 18, "O": 42, "Si": 21}, "density_g_per_cm3": 2.901, "youngs_modulus_gpa": 140.647, "mean_coordination": 4.128, "mean_bond_length_angstrom": 1.755, "formation_energy_ev_per_atom": -2.427, "static_dielectric_constant": 7.325, "refractive_index": 1.738, "tauc_gap_ev": 4.914, "bulk_modulus_gpa": 101.785, "shear_modulus_gpa": 55.386, "electronic_dielectric_constant": 2.966, "hse06_gap_between_levels_at_gamma_ev": 4.697, "failures": [], "structure_from_the_learned_potential": {"cubic_cell_side_angstrom": 10.472, "positions_angstrom": {"Al": [[1.875, 8.67, 1.879], [7.083, 7.427, 4.152], [9.641, 8.513, 3.656], [6.808, 1.614, 4.675], [6.944, 4.637, 6.185], [9.044, 6.271, 5.348], [4.898, 9.482, 5.237], [4.092, 4.102, 6.964], [8.998, 1.032, 2.601], [8.249, 6.399, 1.657], [8.507, 9.981, 7.872], [4.615, 2.489, 9.888], [4.856, 7.728, 2.376], [3.669, 9.149, 8.258], [6.568, 2.49, 7.919], [2.614, 4.959, 4.433], [0.72, 9.664, 9.511], [3.081, 5.741, 1.667]], "N": [[7.211, 5.36, 0.35], [2.421, 5.472, 10.444], [10.066, 6.008, 1.394], [8.742, 1.744, 0.847], [2.046, 1.781, 7.305], [8.553, 1.893, 4.132], [0.787, 8.571, 0.476], [4.65, 2.45, 7.819], [7.3, 6.616, 5.922], [5.313, 7.679, 4.227], [0.939, 4.217, 8.255], [0.604, 3.57, 0.671], [0.479, 1.083, 9.783], [8.716, 6.865, 3.582], [7.007, 10.184, 0.337], [8.769, 9.698, 2.571], [10.326, 6.524, 6.669], [10.101, 9.214, 8.069]], "O": [[8.533, 4.502, 5.275], [2.408, 10.255, 8.965], [3.609, 5.215, 8.106], [0.977, 8.518, 3.522], [5.041, 7.715, 6.772], [5.18, 5.118, 5.911], [8.68, 7.862, 0.471], [6.264, 10.468, 5.008], [8.943, 4.933, 8.586], [7.211, 9.102, 7.236], [2.874, 2.139, 2.925], [6.811, 2.756, 6.146], [3.381, 9.404, 4.405], [4.045, 10.264, 6.819], [6.481, 2.32, 9.743], [4.003, 4.178, 3.793], [5.071, 9.298, 9.213], [5.692, 2.199, 3.428], [1.494, 8.829, 6.161], [4.756, 3.943, 0.356], [3.945, 1.942, 5.294], [9.504, 8.657, 5.424], [2.661, 2.676, 9.722], [1.81, 5.063, 2.786], [2.35, 10.307, 1.927], [4.853, 6.459, 9.992], [10.082, 3.971, 3.283], [7.094, 6.874, 8.583], [4.798, 9.159, 1.438], [2.851, 7.667, 8.655], [0.331, 1.444, 2.189], [6.678, 4.366, 8.044], [2.463, 4.035, 5.974], [3.05, 7.417, 2.153], [3.089, 6.468, 5.138], [7.991, 1.067, 8.502], [1.307, 0.454, 4.345], [4.92, 5.902, 1.952], [0.08, 3.079, 5.775], [0.123, 6.686, 9.271], [4.477, 0.945, 0.153], [6.868, 7.798, 2.072]], "Si": [[5.237, 10.004, 0.171], [4.195, 2.588, 3.778], [1.789, 0.965, 2.855], [5.521, 5.334, 0.523], [1.667, 4.074, 9.874], [7.81, 9.044, 1.355], [1.826, 9.4, 4.688], [10.296, 7.248, 0.276], [10.39, 2.0, 0.6], [1.28, 3.253, 6.84], [3.698, 1.415, 6.797], [3.403, 6.288, 9.258], [7.491, 5.393, 9.123], [6.721, 7.593, 7.197], [0.348, 4.658, 2.007], [0.026, 8.28, 6.692], [4.639, 6.683, 5.463], [7.608, 1.214, 10.206], [9.403, 3.243, 4.596], [1.914, 1.36, 8.967], [10.345, 5.608, 8.116]]}}, "structure_relaxed_by_dft": {"cubic_cell_side_angstrom": 10.46, "positions_angstrom": {"Al": [[1.885, 8.662, 1.883], [7.074, 7.435, 4.129], [9.627, 8.507, 3.658], [6.797, 1.613, 4.668], [6.935, 4.64, 6.18], [9.032, 6.271, 5.34], [4.898, 9.465, 5.229], [4.091, 4.092, 6.953], [8.975, 1.036, 2.595], [8.242, 6.395, 1.656], [8.505, 9.969, 7.871], [4.601, 2.488, 9.871], [4.854, 7.72, 2.373], [3.67, 9.132, 8.233], [6.555, 2.488, 7.901], [2.608, 4.956, 4.431], [0.736, 9.644, 9.5], [3.086, 5.722, 1.673]], "N": [[7.215, 5.354, 0.351], [2.421, 5.466, 10.435], [10.054, 6.003, 1.393], [8.725, 1.76, 0.848], [2.042, 1.771, 7.289], [8.534, 1.898, 4.123], [0.801, 8.554, 0.476], [4.64, 2.44, 7.811], [7.292, 6.615, 5.917], [5.299, 7.677, 4.231], [0.94, 4.203, 8.247], [0.606, 3.564, 0.677], [0.483, 1.071, 9.78], [8.707, 6.858, 3.571], [6.995, 10.175, 0.336], [8.747, 9.69, 2.58], [10.327, 6.506, 6.652], [10.096, 9.201, 8.064]], "O": [[8.512, 4.502, 5.269], [2.416, 10.239, 8.944], [3.621, 5.208, 8.095], [0.975, 8.51, 3.518], [5.033, 7.709, 6.771], [5.173, 5.111, 5.9], [8.672, 7.855, 0.481], [6.264, 10.449, 4.985], [8.929, 4.919, 8.554], [7.203, 9.103, 7.232], [2.852, 2.158, 2.925], [6.79, 2.755, 6.133], [3.379, 9.405, 4.401], [4.049, 10.247, 6.804], [6.464, 2.318, 9.724], [4.005, 4.187, 3.779], [5.063, 9.273, 9.204], [5.685, 2.191, 3.407], [1.502, 8.816, 6.162], [4.755, 3.932, 0.363], [3.942, 1.941, 5.279], [9.494, 8.637, 5.424], [2.659, 2.675, 9.707], [1.805, 5.06, 2.792], [2.347, 10.302, 1.929], [4.853, 6.451, 9.989], [10.067, 3.97, 3.284], [7.094, 6.871, 8.576], [4.789, 9.155, 1.446], [2.85, 7.654, 8.631], [0.32, 1.44, 2.188], [6.662, 4.364, 8.033], [2.464, 4.028, 5.966], [3.051, 7.402, 2.156], [3.075, 6.468, 5.138], [7.995, 1.072, 8.492], [1.298, 0.458, 4.348], [4.926, 5.895, 1.959], [0.073, 3.079, 5.77], [0.116, 6.672, 9.257], [4.463, 0.943, 0.142], [6.851, 7.786, 2.08]], "Si": [[5.227, 9.991, 0.17], [4.19, 2.594, 3.765], [1.778, 0.971, 2.856], [5.527, 5.321, 0.529], [1.662, 4.069, 9.865], [7.798, 9.038, 1.357], [1.824, 9.391, 4.688], [10.291, 7.239, 0.276], [10.375, 1.998, 0.599], [1.279, 3.244, 6.832], [3.693, 1.409, 6.782], [3.402, 6.278, 9.249], [7.484, 5.383, 9.112], [6.712, 7.592, 7.192], [0.345, 4.654, 2.008], [0.034, 8.261, 6.691], [4.626, 6.676, 5.462], [7.595, 1.222, 10.194], [9.383, 3.243, 4.592], [1.908, 1.356, 8.953], [10.339, 5.593, 8.099]]}}, "run_times": ["melt and quench on the learned potential PET-MAD-S 1.6 (with VASP's single points, to correct its pressure), 6 runs (99 to 102 atoms): 6,686 to 7,629 s each on 4 vCPUs (AMD EPYC).", "r²SCAN+rVV10 relaxation in VASP, 6 runs (99 to 102 atoms): 196 to 326 s each on 16 vCPUs (AMD EPYC, Intel Xeon).", "r²SCAN response to a field in VASP, 4 runs (99 to 102 atoms): 587 to 1,181 s each on 16 vCPUs (AMD EPYC, Intel Xeon).", "r²SCAN+rVV10 force constants in VASP, 4 runs (99 to 102 atoms): 426 to 818 s each on 16 vCPUs (AMD EPYC, Intel Xeon).", "r²SCAN+rVV10 elastic constants in VASP, 6 runs (99 to 102 atoms): 581 to 1,021 s each on 16 vCPUs (AMD EPYC).", "HSE06 levels in VASP, 4 runs (99 to 102 atoms): 116 to 159 s each on 16 vCPUs (AMD EPYC).", "r²SCAN optical spectrum in VASP, 4 runs (99 to 102 atoms): 412 to 626 s each on 16 vCPUs (AMD EPYC, Intel Xeon)."]}